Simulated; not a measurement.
{"series": "Ni in place of Ga at the dislocations of GaSb", "what_changes": "the dislocation", "about": "These values are gathered from the members' own records, and the series may have further members that aren't given here. A pair of members is compared in the methods that have both. The methods disagree on it if two put it in opposite orders, each by more than any stated margin, and it's otherwise too close to tell if one is within that margin. Signs are counted likewise. A percentage is null where the mean size is within the margin. Agreement between methods doesn't show that they're right.", "quantities": [{"quantity": "the binding energy at the best place found, with the Fermi level at mid-gap unless a note says otherwise, in eV (positive for attraction)", "methods_and_checks": ["Plane-wave PAW DFT, on periodic arrays of dislocations 1 to 4 nm apart. r²SCAN relaxed the structures, and the other methods are single points. This kind of calculation missed its small check against measurements. In Si, r²SCAN binds neutral O 44% and neutral B 90% more strongly than measured, and neutral Au 53% more weakly, though measurements average over sites. A weaker check of sites, mostly against images of nitride alloys, passed with 9 of 10: in eight cases in GaN, AlN and diamond (four from one experiment) r²SCAN puts the solute on the observed side of the core, as its size alone would, and in GaN it picks the dislocation that gathers more Al, but not the one that gathers more Mg. Binding energies in other hosts, and the charge levels, are unchecked."], "members": [{"member": "90° Shockley partial (Ga core; double period)", "note": "Its charge is 0 at the core and −1 in the perfect crystal. Its record lists doubts.", "r²SCAN": 0.36, "HSE06": 0.4, "dielectric-dependent r²SCAN hybrid": 0.32}, {"member": "90° Shockley partial (Sb core; double period)", "note": "Its charge is −2 at the core and −1 in the perfect crystal. In r²SCAN the clean cell would itself take up charge at that Fermi level, so the neutral line isn't the true reference there. Its record lists other doubts."}, {"member": "30° Shockley partial (Ga core)", "note": "Its charge is −1 at the core and −1 in the perfect crystal. Its record lists doubts.", "r²SCAN": 0.11, "HSE06": 0.17, "dielectric-dependent r²SCAN hybrid": 0.12}, {"member": "30° Shockley partial (Sb core)", "note": "Its charge is −2 at the core and −1 in the perfect crystal. Its record lists doubts."}]}]}